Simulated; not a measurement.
{"formula": "K3ScMo3O12", "space_group": "Pca2_1", "property": "orbital make-up of the electronic states", "method": {"name": "r²SCAN, with Löwdin's projections of the states", "program": "our DFT code", "known_error": "In our tests on 61 crystals, our DFT code and VASP agreed within 0.05 eV on a centre and 1 point on a share nine times in ten, but another choice of orbitals often changes a share by 10 to 60% of itself, and typically moves a centre by 0.1 eV, or by 0.3 for an early metal's d and 0.7 for a metal's p."}, "notes": ["Our DFT code projects the states on free atoms' orbitals, made orthogonal by Löwdin's method, and our own script averages over energy, so counts and shares are approximate.", "A shell's centre is the mean energy of the middle 80% of its filled states, over all its element's atoms, and its marks are the means around their 10% and 90% points. Its count includes its share of the bonds, so a formally empty shell has one too.", "What a shell has below the lowest energy that is counted, as in the 2s bands of N, O and F, is left out, so its count can be short.", "Energies are from the valence-band top, and states are counted down to −12 eV, or −17 for K 3p. A shell may have gaps between its marks, so its centre is a mean and needn't be a level. Weight in a distant band can pull a mark far out, and the centre too.", "The shares of the highest filled and the lowest empty state are means over any states that are degenerate with them. Those within 0.3 eV can differ, since a flatter band nearby can outweigh that state.", "The rest of the states lies in shells that aren't named, such as most elements' outer s, or in no orbital, as between the atoms. Most metals' empty p shells aren't projected on, so their neighbours' counts and shares take in part of that weight.", "The d shell of Sc is wide enough to take in part of the neighbours' states, so its weight in the filled states can be too high.", "The remaining notes are on the crystal's structure and ground state.", "In a wide-gap oxide of Ti, V, Nb, Ta, Mo or W, the gap in r²SCAN is typically 0 to 15% below the measured edge of absorption, by our tests."], "caution": "The crystal's structure or ground state is in some doubt; see the notes after the results.", "structure": {"cell": {"a": 10.895, "b": 9.346, "c": 13.682}, "sites": [["K", "4a", 0.0176, 0.0278, 0], ["K", "4a", 0.2237, 0.6815, 0.0143], ["K", "4a", 0.2294, 0.0451, 0.7173], ["Sc", "4a", 0.2615, 0.4342, 0.2658], ["Mo", "4a", 0.0378, 0.7534, 0.7534], ["Mo", "4a", 0.0581, 0.7516, 0.2661], ["Mo", "4a", 0.1695, 0.3166, 0.5129], ["O", "4a", 0.0158, 0.2761, 0.4955], ["O", "4a", 0.0783, 0.8813, 0.1751], ["O", "4a", 0.0692, 0.8998, 0.8279], ["O", "4a", 0.1266, 0.8129, 0.3733], ["O", "4a", 0.1257, 0.2752, 0.2461], ["O", "4a", 0.1034, 0.2745, 0.7859], ["O", "4a", 0.1165, 0.5994, 0.7982], ["O", "4a", 0.0971, 0.7992, 0.6386], ["O", "4a", 0.1317, 0.5905, 0.2276], ["O", "4a", 0.1876, 0.4266, 0.619], ["O", "4a", 0.2242, 0.4249, 0.4139], ["O", "4a", 0.2488, 0.155, 0.5265]], "relaxed_in": "r²SCAN", "starting_structure": "a measured one from the Crystallography Open Database"}, "values": {"filled_shells": {"K 3p": {"electrons_per_atom": 6.0, "centre_eV": -10.7, "lower_mark_eV": -10.8, "upper_mark_eV": -10.6}, "Sc 3d": {"electrons_per_atom": 1.1, "centre_eV": -2.44, "lower_mark_eV": -3.8, "upper_mark_eV": -0.9}, "Mo 4d": {"electrons_per_atom": 3.4, "centre_eV": -3.26, "lower_mark_eV": -3.8, "upper_mark_eV": -2.7}, "O 2p": {"electrons_per_atom": 4.8, "centre_eV": -1.57, "lower_mark_eV": -3.6, "upper_mark_eV": -0.2}}, "shares_within_0.3_eV_of_the_valence_band_top_percent": {"O 2p": 98, "the rest": 2}, "shares_within_0.3_eV_of_the_conduction_band_bottom_percent": {"Mo 4d": 49, "O 2p": 27, "Sc 3d": 19, "the rest": 6}, "shares_of_the_highest_filled_state_percent": {"O 2p": 98, "the rest": 1}, "shares_of_the_lowest_empty_state_percent": {"Mo 4d": 48, "O 2p": 24, "Sc 3d": 22, "the rest": 6}}, "ground_state": {"method": "r²SCAN", "program": "our DFT code", "energy_above_hull_meV_per_atom": 1, "magnetic_order": "none"}, "notes_on_the_results": {"notes": ["The highest energy at which K 3p holds most of the states is −10.55 eV, and the next band begins 6.30 eV above that.", "The remaining notes are on the crystal's structure and ground state.", "The crystal's relaxation moved far from the starting structure."]}, "run_times": {"this_property": ["Our DFT code, r²SCAN single point with density of states (76 atoms, 3×3×3 k-mesh, 120-point k-mesh for the density of states): 26 min on 16 vCPUs (Intel Xeon)."]}}